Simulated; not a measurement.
{"formula": "HfPdSi", "space_group": "P2_1/m", "property": "relaxed structure and formation energy", "method": {"name": "r²SCAN", "program": "dft", "known_error": "On alloys and other crystals with few anions or none in our tests, it missed measured formation enthalpies by 0.05 eV per atom and volumes by 1.5% on average. Its competing phases and elements may have used any of our builds. Put on one zero, their energies agreed within 0.13 meV per atom in nine of ten, but about one magnetic run in fifty ended in another state."}, "notes": ["A learned potential took the relaxation's first steps, and DFT finished it. No distortion of lower symmetry was looked for, except any that an order of spins or orbitals brings, so the crystal may be unstable against one.", "The values with spin–orbit coupling rest on a further run, with no atom moved. All the others leave it out.", "The hull is built from a list of measured and predicted phases of these elements, in the same method. Most of those were relaxed by a learned potential and then loosely by DFT, which in a few left the potential's cell as it was.", "In our tests the cohesive energies of 22 transition metals missed by 0.4 eV per atom on average, and a compound carries its elements' errors in proportion.", "The states at the Fermi level are averaged over about 0.1 eV.", "A label such as Hf1 counts that element's sites, in the structure's order.", "The formation energy is relative to hcp Hf, fcc Pd (ferromagnetic in r²SCAN, unlike the real metal; the moments lower that metal by about 10 meV per Pd atom) and diamond Si."], "values": {"formation_energy_eV_per_atom": -0.972, "energy_above_hull_meV_per_atom": 8, "cohesive_energy_eV_per_atom": 6.02, "band_gap_eV": 0.0, "states_at_fermi_level_per_eV_per_atom": 0.24, "unenhanced_sommerfeld_coefficient_mJ_per_K2_per_mol_of_atoms": 0.56, "density_g_per_cm3": 10.8, "volume_Å3_per_atom": 16.04, "magnetic_order": "none", "formation_energy_with_spin_orbit_eV_per_atom": -0.97, "band_gap_with_spin_orbit_eV": 0.0, "states_at_fermi_level_with_spin_orbit_per_eV_per_atom": 0.24, "dimensions_of_bonding": 3, "is_polar": false, "nearest_neighbours_Å": {"Pd–Si": 2.45, "Hf–Si": 2.71}, "neighbours": {"Hf1": "5 Si (1 at 2.74, 2 at 2.77 and 2 at 2.80 Å), 7 Pd at 2.92 to 3.14 Å and 3 Hf (1 at 3.40, 1 at 3.41 and 1 at 3.46 Å)", "Hf2": "5 Si (2 at 2.74, 1 at 2.76 and 2 at 2.78 Å), 5 Pd (2 at 2.96, 2 at 3.04 and 1 at 3.11 Å) and 5 Hf at 3.37 to 3.49 Å", "Hf3": "5 Si (1 at 2.71, 2 at 2.77 and 2 at 2.79 Å), 6 Pd at 2.96 to 3.21 Å and 4 Hf (2 at 3.33, 1 at 3.41 and 1 at 3.49 Å)", "Pd1": "4 Si (1 at 2.47, 1 at 2.52 and 2 at 2.55 Å), 3 Pd (1 at 2.78 and 2 at 2.83 Å) and 5 Hf (2 at 2.96, 2 at 2.99 and 1 at 3.00 Å) [distorted cuboctahedron]", "Pd2": "4 Si (3 at 2.49 and 1 at 2.59 Å), 2 Pd at 2.88 Å and 6 Hf at 2.92 to 3.11 Å [distorted cuboctahedron]", "Pd3": "4 Si (1 at 2.45 and 3 at 2.51 Å), 1 Pd at 2.78 Å and 7 Hf at 2.96 to 3.21 Å", "Si1": "5 Pd (2 at 2.51, 1 at 2.52 and 2 at 2.55 Å) and 4 Hf (1 at 2.71, 1 at 2.74 and 2 at 2.77 Å)", "Si2": "3 Pd (1 at 2.45, 1 at 2.47 and 1 at 2.49 Å) and 6 Hf (2 at 2.77, 2 at 2.78 and 2 at 2.79 Å)", "Si3": "4 Pd (2 at 2.49, 1 at 2.51 and 1 at 2.59 Å) and 5 Hf (2 at 2.74, 1 at 2.76 and 2 at 2.80 Å)"}, "shortest_distances_of_other_pairs_Å": {"Si–Si": 3.72}, "lowest_mixture_of_other_formulas": [{"formula": "Hf3Pd2Si3", "space_group": "Cmcm", "share_of_atoms": 0.821, "formation_energy_eV_per_atom": -0.914, "structure_is_by_analogy": true}, {"formula": "HfPd5Si", "space_group": "P4/mmm", "share_of_atoms": 0.179, "formation_energy_eV_per_atom": -0.819, "structure_is_from": "Alexandria"}], "energy_above_that_mixture_meV_per_atom": -75}, "measured": ["Measured on HfSiPd (Pnma): volume 16.05 Å³/atom (diffraction)."], "structure": {"cell": {"a": 6.573, "b": 3.899, "c": 11.268, "beta": 90.03}, "sites": [["Hf", "2e", 0.0232, 0.25, 0.2083], ["Hf", "2e", 0.5284, 0.25, 0.1208], ["Hf", "2e", 0.6552, 0.25, 0.4214], ["Pd", "2e", 0.0072, 0.25, 0.5912], ["Pd", "2e", 0.1447, 0.25, 0.9587], ["Pd", "2e", 0.6326, 0.25, 0.7056], ["Si", "2e", 0.2424, 0.25, 0.415], ["Si", "2e", 0.2678, 0.25, 0.7498], ["Si", "2e", 0.7572, 0.25, 0.916]], "relaxed_in": "r²SCAN", "before_relaxation": {"source": "a calculated one from the Alexandria database", "space_group": "P2_1/m", "cell": {"a": 6.612, "b": 3.914, "c": 11.336, "beta": 90.06}, "sites": [["Hf", "2e", 0.0242, 0.25, 0.2086], ["Hf", "2e", 0.5296, 0.25, 0.1207], ["Hf", "2e", 0.6552, 0.25, 0.4211], ["Pd", "2e", 0.0077, 0.25, 0.5912], ["Pd", "2e", 0.1455, 0.25, 0.959], ["Pd", "2e", 0.6319, 0.25, 0.7053], ["Si", "2e", 0.2434, 0.25, 0.4152], ["Si", "2e", 0.2673, 0.25, 0.75], ["Si", "2e", 0.7561, 0.25, 0.9154]]}}, "notes_on_the_results": {"notes": ["The crystal lies 8 meV per atom above another structure of this formula, a measured one (COD 1522279) in space group Pnma. That structure has a formation energy of −0.979 eV per atom and 16.0 Å³ per atom, and is listed with 12 atoms in its primitive cell. On its own mesh of k-points, that structure's gap is zero in r²SCAN.", "The relaxed crystal is itself among the listed phases, one built by analogy with a form of HfPdGe.", "No lower state came from starting with parallel spins.", "It has no gap, as the valence and conduction bands overlap, by at least 0.53 eV.", "With spin–orbit coupling it has no gap, as the valence and conduction bands overlap by at least 0.49 eV. Without it there is none, as they overlap by at least 0.53 eV. The two overlaps come from different k-points, so a change in them needn't all be the coupling's."]}, "run_times": {"relaxation_and_ground_state": ["The learned potential PET-MAD, first guess at the structure, which DFT may not use (18 atoms): 17 s on 4 vCPUs (AMD EPYC).", "r²SCAN single point (18 atoms, 30 k-points, spin-polarised): 51 s on 4 vCPUs (Intel Xeon).", "r²SCAN single point, 4 runs (18 atoms): from 8 s (112 k-points, light settings) to 44 s (324 k-points) on 16 vCPUs (Intel Xeon), summing to 93 s.", "r²SCAN relaxation (18 atoms, 144 k-points, 5 steps): 26 s on 16 vCPUs (Intel Xeon).", "r²SCAN single point with band energies, 3 runs (18 atoms, 150 k-points): from 21 s (bands at 15 k-points) to 40 s (bands at 211 k-points) on 16 vCPUs (Intel Xeon), summing to 88 s.", "r²SCAN single point with density of states (18 atoms, 72 k-points, 576-point k-mesh for the density of states): 30 s on 16 vCPUs (Intel Xeon).", "r²SCAN+SOC single point with density of states (18 atoms, 72 k-points, 576-point k-mesh for the density of states): 1.9 min on 16 vCPUs (Intel Xeon).", "r²SCAN+SOC single point with band energies (18 atoms, 72 k-points, bands at 13 k-points): 64 s on 16 vCPUs (Intel Xeon).", "Together these used 1.9 vCPU-hours."]}}